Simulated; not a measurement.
{"step": "CH2NH2* → CH2* + NH2*", "face": "IrSi(011)", "about": "Part of a network of reactions for the thermal atomic layer deposition of IrSi on itself. The slab was cut from the crystal at rev-vdW-DF2's lattice (a = 5.556, b = 3.295, c = 6.265 Å), and is 7.4 Å thick, with its lowest 50% of atoms held and Si outermost. In rev-vdW-DF2 it had the lowest surface energy, by only 1 to 3%, of 38 endings of 9 low-index faces that aren't polar, each in its smallest cell, at chemical potentials midway between those of the film's equilibria with its two neighbouring solids. In rev-vdW-DF2's tests of this slab with Cl, CO and an adatom, a finer k-mesh than the energies' moved an energy of adsorption by up to 0.03 eV (1.6%), and more held layers by 0.07 eV (4.1%), where the percentages are of those energies' mean size.", "method": "Plane-wave PAW DFT in our DFT code. rev-vdW-DF2 made the structures and vibrations, from starts that learned potentials proposed, and r²SCAN+rVV10, optB88-vdW and RPBE are single points on those structures. optB88-vdW is close kin to rev-vdW-DF2, so their agreement shows little, and RPBE has no dispersion, so it binds large fragments too weakly. A star marks what is adsorbed. Each fragment is alone in its cell on a clean face, where a film that grows is crowded and rough. Energies are electronic, with no zero-point energy unless they say so. The slab is Ir48Si48, with its lowest 48 atoms held, in a cell of 1.57 nm² by 22.5 Å, with a dipole correction. Its k-mesh is 2×2 shifted for structures and 2×2 shifted for energies, which are extrapolated from a Gaussian smearing of 0.2 eV. Each energy had a search for lower electronic states. rev-vdW-DF2's also tested for a magnet, and the other methods have spin only where it found one. Wavenumbers are with the slab held still, so by the reduced mass the stretch of a bond to one of its atoms is too low, by up to about half where that atom is much the lighter. Reactants and products are each at their lowest found, and apart, from runs that aren't among those timed here. Atoms count as bonded within 1.22 times the sum of their covalent radii plus 0.1 Å, and hollows of different stacking aren't told apart.", "search": "The learned potential PET-MAD began 18 scans and 40 guesses with the bonds half made, and refined the lowest, which it also tried at 24 other places. Another learned potential climbed from 32 copies of the lowest tops. DFT tried 2 of the lowest paths, and a lower one may exist. Moves between sites and conformers are taken to be faster than the step. One calculator jumped between all these structures, which is the likely cause of any warning on its trajectory's energy.", "known_errors": ["Against 15 barriers of small molecules on Ru, Rh, Ir and NiAl, derived from measurements (three are those of functionals that match molecular beams, one of them RPBE), the mean absolute error was 0.41 eV (46% of the mean size) in rev-vdW-DF2, 0.50 (55%) in r²SCAN+rVV10, 0.35 (39%) in optB88-vdW and 0.16 (18%) in RPBE. On average rev-vdW-DF2 put the 7 from the gas 0.56 eV (77%) too low, the 5 splittings on the surface 0.29 eV (31%) too low and the 3 recombinations 0.28 eV (22%) too high. In rev-vdW-DF2, 29 differences between them of over 0.2 eV (0.87 on average) were 58% off, and 86% had the right sign. So rev-vdW-DF2 missed our pass mark (0.2 eV and 25%, with differences under 50% off and 85% right in sign). RPBE met it. Trends between faces are barely tested. No measured case had a halogen, a precursor or a large ligand, or was on Mo or a silicide.", "A random 162 steps were searched again on PET-MAD alone, about three times as hard and from another seed. In rev-vdW-DF2 its top was over 0.1 eV lower (about 14% of a typical barrier) in 24, and that much higher in 11. Only 10 of the lower ones were converged saddles that lead to the products, and those were at most 0.5 eV lower.", "As a test of the program alone, VASP made r²SCAN+rVV10 single points on the same structures for 1099 steps of smaller fragments without spin. Its barriers differed from our DFT code's by a mean 0.004 eV (0.6% of their mean size), and by at most 0.03."], "outcome": "The top is a saddle that was converged on DFT's forces, with a negative curvature along its mode. DFT relaxations from its two sides gave the structures before and after it. Those could stop at 0.05 eV/Å, so either may be a shelf and no true minimum.", "top_above_the_reactants_eV": {"rev-vdW-DF2": 0.7, "r²SCAN+rVV10": 0.76, "optB88-vdW": 0.65, "RPBE": 0.7, "range": "0.11 eV, 16% of their mean size (0.11 eV without RPBE)"}, "reaction_energy_eV": {"rev-vdW-DF2": -0.44, "r²SCAN+rVV10": -0.58, "optB88-vdW": -0.44, "RPBE": -0.51, "range": "0.14 eV, 28% of their mean size (0.14 eV without RPBE)", "signs": "agree"}, "rates": {"about": "By transition-state theory, at kT/h over the highest in free energy of the top and the two sides, with no tunnelling, diffusion or count of equivalent paths. Where two fragments meet, a constant is per site, and is to be multiplied by both coverages. The adsorbate's atoms vibrate harmonically on a rigid slab, with imaginary modes and those under 50 cm⁻¹ raised to that, which understates the entropy of what is loosely bound.", "°C": [200, 300, 400], "forward": {"rev-vdW-DF2_zero_point_change_to_the_top_eV": -0.12, "rev-vdW-DF2_prefactor_over_the_top_at_300_°C_per_s": "1.2e+13", "log10_rate_constant_per_s": {"rev-vdW-DF2": [6.8, 8.0, 8.8], "r²SCAN+rVV10": [6.2, 7.5, 8.4], "optB88-vdW": [7.3, 8.4, 9.2], "RPBE": [6.9, 8.0, 8.9], "range": [1.1, 0.9, 0.8], "range_without_RPBE": [1.1, 0.9, 0.8]}}, "backward": {"rev-vdW-DF2_zero_point_change_to_the_top_eV": 0.01, "rev-vdW-DF2_prefactor_over_the_top_at_300_°C_per_s": "2.4e+12", "log10_rate_constant_per_s": {"rev-vdW-DF2": [0.2, 2.3, 3.8], "r²SCAN+rVV10": [-2.0, 0.5, 2.3], "optB88-vdW": [0.7, 2.7, 4.1], "RPBE": [-0.6, 1.7, 3.2], "range": [2.7, 2.2, 1.8], "range_without_RPBE": [2.7, 2.2, 1.8]}}}, "in_rev-vdW-DF2": {"apart": {"CH2NH2*": "C to 1 Ir; N to 1 Si", "CH2*": "C to 1 Ir and 1 Si", "NH2*": "N to 1 Si"}, "along_the_path": {"before": {"eV_against_the_top_on_the_structures_mesh": -0.7, "parting_C1–N4_Å": 1.52, "bonded": "C to 1 Ir; N to 1 Si"}, "top": {"eV_against_the_top_on_the_structures_mesh": 0.0, "parting_C1–N4_Å": 2.15, "bonded": "C to 1 Ir; N to 1 Si"}, "after": {"eV_against_the_top_on_the_structures_mesh": -0.91, "parting_C1–N4_Å": 3.18, "bonded": "C to 2 Ir; N to 1 Si"}}, "at_the_top": {"bonds_to_the_slab_Å": {"C1–Ir(s)": [2.0], "N4–Si(s)": [1.8]}, "own_bonds_Å": {"C1–H2": 1.1, "C1–H3": 1.1, "N4–H5": 1.02, "N4–H6": 1.02}, "bader_charge_e": -0.57, "bader_charges_e": {"C1": -0.14, "H2": 0.06, "H3": 0.06, "N4": -1.31, "H5": 0.38, "H6": 0.38}, "work_function_eV": {"clean": 4.95, "with_it": 4.4}, "d_band_centre_of_the_bonded_atoms_when_clean_eV": -2.08, "largest_move_of_a_slab_atom_Å": 0.24, "wavenumbers_cm-1": "371i 149 166 191 469 550 588 668 763 789 840 992 1354 1493 2959 3057 3368 3475", "structure_Å": "C1 0.00 0.00 1.16; H2 0.42 0.62 1.97; H3 0.08 -1.08 1.37; N4 -1.99 -0.20 1.94; H5 -2.19 0.70 2.37; H6 -2.19 -0.97 2.58; Ir(s) -0.36 0.80 -0.63; Si(s) -2.40 -0.33 0.19"}}, "run_times": ["a search for a fragment's poses with the learned potential PET-MAD (102 atoms): 114 s on 16 vCPUs (AMD EPYC).", "a search for a step's saddles with the learned potential PET-MAD (102 atoms): 471 s on 16 vCPUs (AMD EPYC).", "rev-vdW-DF2 search for a saddle and its ends in our DFT code, with the learned potential PET-MAD choosing the steps (102 atoms): 845 s on 16 vCPUs (Intel Xeon).", "rev-vdW-DF2 relaxation of a slab in our DFT code (96 atoms): 55 s on 16 vCPUs (AMD EPYC).", "rev-vdW-DF2 single point on a slab in our DFT code, with a search for lower electronic states, 3 runs (96 to 102 atoms): 24 to 263 s each on 16 vCPUs (AMD EPYC).", "r²SCAN+rVV10 single point on a slab in our DFT code, with a search for lower electronic states, 2 runs (96 to 102 atoms): 126 to 333 s each on 16 vCPUs (AMD EPYC, Intel Xeon).", "optB88-vdW single point on a slab in our DFT code, with a search for lower electronic states, 2 runs (96 to 102 atoms): 24 to 36 s each on 16 vCPUs (AMD EPYC).", "RPBE single point on a slab in our DFT code, with a search for lower electronic states, 2 runs (96 to 102 atoms): 22 to 138 s each on 16 vCPUs (AMD EPYC, Intel Xeon).", "searches for saddles and their ends with a learned potential, and not DFT (102 atoms): 8 s on one shared H100.", "rev-vdW-DF2 force constants of an adsorbate by finite differences in our DFT code (102 atoms): 718 s on 16 vCPUs (AMD EPYC)."]}